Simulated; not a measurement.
{"formula": "NbNi2Zn", "space_group": "P4/mmm", "property": "plasma frequency and Fermi velocity", "method": {"name": "r²SCAN", "program": "The DFT code and BoltzTraP2 26.3.1", "known_error": "In our tests on 28 metals, its plasma frequencies missed the measured ones by 13% in the median and were mostly too high, most of all in the magnets Fe and FeSn, at 1.7 and 2.6 times the measured."}, "notes": ["BoltzTraP2 interpolated the bands from 845 irreducible k-points. The sums over the Fermi surface are at 300 K, without spin–orbit coupling. The plasma frequency is Drude's, unscreened. All electrons are taken to have one mean free path λ, which isn't calculated. Correlations that make electrons heavier are left out."], "structure": {"cell": {"a": 2.735, "c": 6.847}, "sites": [["Nb", "1a", 0, 0, 0], ["Ni", "2h", 0.5, 0.5, 0.2722], ["Zn", "1b", 0, 0, 0.5]], "relaxed_in": "r²SCAN", "starting_structure": "a calculated one from the Alexandria database"}, "values": {"plasma_frequency_eV": 5.36, "rms_fermi_velocity_1e5_m_per_s": 5.06, "resistivity_times_mean_free_path_1e-16_ohm_m2": 9.41, "lowest_plasma_frequency_eV": 4.71, "highest_plasma_frequency_eV": 5.66, "resistivity_times_mean_free_path_along_best_axis_1e-16_ohm_m2": 8.19, "resistivity_times_mean_free_path_along_worst_axis_1e-16_ohm_m2": 13.4}, "ground_state": {"method": "r²SCAN", "program": "dft", "energy_above_hull_meV_per_atom": 46, "magnetic_order": "none"}, "notes_on_the_results": {"notes": ["The plasma frequency is 5.66 eV in the ab plane and 4.71 along c, with a root mean square of 5.36. On their own k-mesh, these sums have 0.55 states per eV and atom at the Fermi level.", "The resistivity times λ is 8.19 × 10⁻¹⁶ Ω m² in the ab plane and 13.4 along c, with a harmonic mean of 9.41.", "The remaining notes are on the crystal's structure and ground state.", "Another structure of this formula, one built by analogy with a form of NbCo₂Zn, in space group Fm-3m, lies 13 meV per atom below the crystal."]}, "run_times": {"this_property": ["r²SCAN single point with band energies, 5 runs (4 atoms, 784 k-points): from 11 s (bands at 147 k-points) to 23 s (bands at 845 k-points) on 4 vCPUs (Intel Xeon), summing to 82 s.", "BoltzTraP2, band interpolation and Boltzmann transport, 3 runs (4 atoms, 5 bands): from 9 s (147 irreducible k-points) to 13 s (845 irreducible k-points) on 4 vCPUs (AMD EPYC), summing to 32 s.", "Together these used 7.6 vCPU-minutes."]}}